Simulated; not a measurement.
{"material": "amorphous SiO₂/largely crystalline HfO₂ with an oxide layer of 75% Ba and 25% B", "family": "dipole layers between amorphous silica and largely crystalline hafnia", "design": {"dopant": "B", "codopant": "Ba", "share": 75}, "added_cations_1e14_per_cm2": {"B": 1.81, "Ba": 5.44}, "method": "Learned potentials made this structure. NEP89 quenched the two films, and PET-MAD relaxed them, and then, with every mass set to 25 u, melted the middle of the stack at 5000 K, held it at 3200 K for 4.5 ps, cooled it to 1400 K in 9 ps and then to 100 K, and relaxed it. r²SCAN at 500 eV (PAW, Γ point, dipole correction) then relaxed it for up to 12 steps, towards 0.12 eV/Å. Atoms tagged 0 stayed where the potentials put them, and those tagged 2 moved as one body. The undoped stacks' and crystalline oxides' values were calculated beforehand in the DFT code, with the same PAW files. A threshold shift is the vacuum step of a blank, which is the same stack with a layer of HfO₂, less this stack's.", "check_against_measurements": "This method missed its check: for six elements, differences between mean shifts were 0.32 V off, where 0.25 was allowed and predicting no change gives 0.44. That supports a large change's direction, and not its size. The other quantities are unchecked. No measured shift was compared for B. No measured shift was compared for Ba.", "limits": "There is no silicon channel, gate metal or fixed charge, and the layer was put at the interface by hand. The potentials have no explicit long-range electrostatics. PET-MAD's energies favour large dipoles more than r²SCAN's do, so it probably exaggerates differences between layers. The slab's free faces can set its gap. The melt's height is fixed by an assumed volume for each oxide, which the added thickness mostly repeats.", "note": "This is one small glass. Its step scatters from glass to glass by 0.6 to 1.2 V, depending on the layer, so only the mean of many is a prediction. A state's shares are as the DFT code divides it among the atoms, and another division would give other shares.", "zero_of_the_shifts": "The blank only adds HfO₂ to HfO₂, which should shift nothing, yet its vacuum step lies 0.26 ± 0.05 V from that of the stack with no layer, for an unknown cause. So the zero of these shifts is unsure by about that much, and those from the blank were mostly more negative than the measured ones.", "threshold_shift_of_all_cells_V": {"mean": -1.201, "standard_error": 0.093, "cells": 127, "mean_from_the_stack_with_no_layer": -0.94}, "r2SCAN": {"vacuum_step_hafnia_less_silica_eV": -2.061, "slab_gap_eV": 3.44, "highest_filled_state_shares": {"Si": 0.04, "O": 0.94, "Hf": 0.0, "Ba": 0.01, "B": 0.0}, "lowest_empty_state_shares": {"Si": 0.0, "O": 0.39, "Hf": 0.61, "Ba": 0.0, "B": 0.0}, "threshold_shift_V": -0.031, "largest_force_left_eV_per_angstrom": 0.119, "dopants": {"B": {"effective_coordination_number": 2.91, "oxygen_bond_angstrom": 1.381, "share_of_its_oxygens_on_Si": 0.0, "share_of_its_oxygens_on_Hf": 0.83}, "Ba": {"effective_coordination_number": 4.91, "oxygen_bond_angstrom": 2.685, "share_of_its_oxygens_on_Si": 0.59, "share_of_its_oxygens_on_Hf": 0.48}}, "Si_O_Si_bridges": 43, "oxygens_on_one_Si": 10, "O_O_bonds": 0}, "structure_from_the_learned_potentials": {"cell_angstrom": [10.5, 10.5, 30.0], "elements": "Si O Si Si Si O O O O Si O O Si O O O O O Si O O Si O O Si Si O Si O Si O O O O Si O O Si O Si O O O Si Si O Si Si Si O Si O O O Si O O O O O O O O Si O O O O O Si O O O Hf Hf Hf Hf Hf Hf O Hf O Hf O O O O O Hf Hf O O O O Hf O O O Hf O O O O O Hf O O O O Hf Hf Hf Hf O O O O O O O O Hf O Hf O O O Hf O O O O Hf O O O O Hf O Hf O O Hf O Ba O O O B B Ba O O O Ba Ba O O O Ba Ba", "tags": "11110110001110111110001100100110001001000111100100111100011001000011011112122121111121212221122221111212121121221211221111211221112211222222122211111111111111111", "positions_angstrom": [[8.856, 9.019, 12.134], [9.772, 10.416, 12.133], [4.708, 4.391, 11.952], [2.632, 7.838, 9.604], [8.864, 7.868, 6.611], [7.762, 0.819, 14.825], [3.323, 5.26, 12.201], [5.533, 2.681, 6.948], [7.373, 4.471, 6.309], [2.384, 2.802, 9.164], [1.694, 8.661, 15.382], [9.193, 4.0, 10.554], [4.364, 1.22, 12.347], [10.433, 10.126, 8.839], [3.275, 9.328, 9.693], [8.895, 1.301, 10.051], [6.191, 8.03, 9.987], [3.082, 1.527, 9.863], [7.656, 7.627, 9.618], [9.747, 3.645, 5.66], [7.304, 3.575, 8.753], [9.928, 2.061, 6.04], [4.395, 2.814, 11.982], [8.684, 8.454, 10.627], [4.35, 5.27, 9.068], [6.373, 3.944, 7.459], [2.068, 7.301, 11.039], [0.784, 9.171, 7.827], [3.167, 4.187, 8.949], [1.944, 6.083, 12.115], [10.378, 2.424, 12.117], [6.188, 0.344, 5.93], [8.029, 0.079, 7.775], [1.421, 7.861, 8.513], [0.148, 3.721, 11.151], [2.064, 2.247, 7.701], [4.922, 0.519, 8.282], [7.164, 0.618, 13.367], [10.311, 8.581, 6.69], [8.949, 4.845, 6.441], [3.718, 6.763, 9.148], [1.66, 6.783, 13.533], [0.732, 5.041, 11.849], [8.447, 4.634, 9.287], [4.083, 0.25, 9.661], [1.906, 10.106, 7.144], [2.13, 1.106, 6.567], [9.225, 1.368, 11.62], [5.07, 1.144, 6.782], [5.334, 5.141, 7.8], [5.233, 6.947, 15.669], [6.71, 8.631, 19.304], [7.372, 9.636, 12.683], [7.873, 6.011, 9.868], [7.746, 10.481, 6.169], [3.649, 1.097, 5.984], [9.071, 6.394, 5.936], [5.138, 4.921, 10.454], [5.575, 0.992, 13.467], [9.815, 1.931, 7.669], [0.899, 1.515, 5.569], [4.957, 5.402, 16.118], [9.45, 4.824, 7.998], [9.256, 0.728, 8.608], [8.181, 7.773, 8.096], [7.981, 8.925, 5.73], [5.785, 4.838, 13.027], [7.837, 1.727, 12.365], [8.751, 1.072, 5.452], [2.403, 7.337, 14.861], [6.643, 7.256, 15.008], [1.079, 3.19, 9.977], [1.488, 9.227, 20.111], [6.995, 9.117, 24.119], [5.206, 7.247, 18.963], [8.745, 6.533, 23.02], [5.242, 1.281, 23.017], [3.393, 4.825, 20.337], [5.243, 6.53, 23.021], [3.625, 3.44, 18.513], [6.951, 4.798, 20.369], [3.727, 3.057, 15.718], [8.648, 2.36, 18.96], [8.925, 8.219, 17.319], [1.742, 10.412, 24.488], [4.977, 1.549, 17.034], [10.498, 5.124, 22.54], [1.814, 6.162, 20.927], [10.494, 9.12, 24.119], [1.743, 6.531, 23.024], [10.49, 10.374, 22.535], [1.551, 3.774, 20.011], [3.429, 1.025, 19.12], [3.492, 10.369, 22.533], [10.494, 3.868, 24.121], [6.995, 2.394, 22.729], [1.741, 2.718, 24.545], [7.128, 0.879, 18.767], [8.584, 7.465, 19.058], [4.019, 8.653, 19.591], [8.917, 3.823, 20.282], [8.745, 7.969, 24.546], [1.69, 1.152, 20.937], [5.243, 10.41, 24.49], [7.177, 10.213, 20.419], [10.495, 7.65, 22.729], [2.198, 6.186, 16.018], [10.298, 6.339, 18.85], [8.742, 10.41, 24.494], [3.248, 10.171, 20.506], [8.745, 1.282, 23.019], [3.494, 9.117, 24.118], [0.019, 10.468, 20.466], [1.743, 7.971, 24.548], [5.347, 0.748, 20.772], [1.26, 3.714, 17.23], [6.996, 10.367, 22.534], [3.493, 7.644, 22.732], [5.215, 6.198, 20.802], [8.699, 1.122, 20.857], [3.554, 5.942, 18.614], [5.244, 2.11, 19.072], [10.493, 2.402, 22.726], [1.822, 2.196, 18.651], [8.675, 6.267, 20.926], [6.994, 7.644, 22.73], [8.74, 5.16, 24.491], [3.199, 4.66, 16.853], [5.124, 3.633, 20.569], [9.013, 9.112, 20.237], [5.244, 2.718, 24.543], [3.49, 5.117, 22.538], [0.053, 5.18, 20.417], [9.431, 3.203, 17.393], [6.991, 5.118, 22.535], [3.493, 2.395, 22.73], [5.242, 5.159, 24.493], [3.492, 3.866, 24.121], [8.745, 2.718, 24.547], [1.741, 1.283, 23.016], [0.006, 1.202, 18.828], [5.244, 7.969, 24.544], [6.994, 3.866, 24.119], [1.743, 5.161, 24.5], [5.684, 7.486, 12.325], [4.031, 7.429, 14.6], [10.212, 4.282, 15.434], [2.994, 0.749, 12.956], [3.734, 1.903, 16.503], [10.45, 3.766, 16.614], [1.135, 0.557, 14.4], [7.007, 6.103, 18.822], [4.92, 0.34, 11.053], [2.516, 1.332, 16.803], [6.384, 3.366, 15.041], [9.408, 6.686, 15.182], [9.379, 7.97, 13.158], [5.008, 7.845, 17.022], [6.864, 3.386, 18.797], [1.709, 7.969, 17.96], [6.9, 9.719, 16.564]]}, "structure_after_r2SCAN": {"cell_angstrom": [10.5, 10.5, 30.0], "elements": "Si O Si Si Si O O O O Si O O Si O O O O O Si O O Si O O Si Si O Si O Si O O O O Si O O Si O Si O O O Si Si O Si Si Si O Si O O O Si O O O O O O O O Si O O O O O Si O O O Hf Hf Hf Hf Hf Hf O Hf O Hf O O O O O Hf Hf O O O O Hf O O O Hf O O O O O Hf O O O O Hf Hf Hf Hf O O O O O O O O Hf O Hf O O O Hf O O O O Hf O O O O Hf O Hf O O Hf O Ba O O O B B Ba O O O Ba Ba O O O Ba Ba", "tags": "11110110001110111110001100100110001001000111100100111100011001000011011112122121111121212221122221111212121121221211221111211221112211222222122211111111111111111", "positions_angstrom": [[8.951, 8.998, 12.137], [9.81, 10.422, 12.026], [4.732, 4.377, 11.956], [2.636, 7.844, 9.6], [8.864, 7.868, 6.611], [7.767, 0.621, 14.895], [3.321, 5.215, 12.183], [5.533, 2.681, 6.948], [7.373, 4.471, 6.309], [2.384, 2.802, 9.164], [1.577, 8.424, 15.534], [9.188, 4.011, 10.547], [4.412, 1.168, 12.369], [10.433, 10.126, 8.839], [3.28, 9.334, 9.711], [8.853, 1.32, 10.042], [6.236, 8.066, 10.02], [3.102, 1.542, 9.88], [7.682, 7.607, 9.632], [9.747, 3.645, 5.66], [7.304, 3.575, 8.753], [9.928, 2.061, 6.04], [4.456, 2.787, 12.09], [8.764, 8.313, 10.686], [4.35, 5.27, 9.068], [6.373, 3.944, 7.459], [2.098, 7.3, 11.05], [0.784, 9.171, 7.827], [3.167, 4.187, 8.949], [1.955, 6.059, 12.102], [10.356, 2.437, 12.111], [6.188, 0.344, 5.93], [8.029, 0.079, 7.775], [1.421, 7.861, 8.513], [0.14, 3.717, 11.135], [2.064, 2.247, 7.701], [4.922, 0.519, 8.282], [7.206, 0.501, 13.417], [10.311, 8.581, 6.69], [8.949, 4.845, 6.441], [3.718, 6.763, 9.148], [1.664, 6.732, 13.528], [0.731, 5.041, 11.821], [8.441, 4.631, 9.276], [4.098, 0.259, 9.666], [1.906, 10.106, 7.144], [2.13, 1.106, 6.567], [9.216, 1.375, 11.606], [5.07, 1.144, 6.782], [5.334, 5.141, 7.8], [5.161, 6.796, 15.704], [6.487, 8.323, 19.433], [7.443, 9.552, 12.67], [7.829, 5.989, 9.845], [7.746, 10.481, 6.169], [3.649, 1.097, 5.984], [9.071, 6.394, 5.936], [5.135, 4.882, 10.446], [5.618, 0.877, 13.482], [9.815, 1.931, 7.669], [0.899, 1.515, 5.569], [4.892, 5.226, 16.074], [9.45, 4.824, 7.998], [9.256, 0.728, 8.608], [8.181, 7.773, 8.096], [7.981, 8.925, 5.73], [5.802, 4.891, 13.009], [7.871, 1.663, 12.458], [8.751, 1.072, 5.452], [2.337, 7.16, 14.934], [6.552, 7.19, 15.035], [1.073, 3.172, 9.974], [1.278, 8.896, 20.165], [6.74, 8.743, 24.222], [4.979, 6.987, 19.052], [8.49, 6.159, 23.123], [4.988, 0.907, 23.12], [3.161, 4.508, 20.367], [4.988, 6.157, 23.124], [3.438, 3.184, 18.516], [6.715, 4.496, 20.454], [3.76, 2.821, 15.765], [8.468, 2.044, 19.134], [8.732, 7.979, 17.449], [1.487, 10.038, 24.591], [4.788, 1.198, 17.139], [10.243, 4.75, 22.644], [1.573, 5.792, 21.013], [10.239, 8.746, 24.222], [1.488, 6.157, 23.127], [10.236, 10.0, 22.638], [1.299, 3.46, 19.966], [3.082, 0.848, 19.213], [3.237, 9.995, 22.636], [10.239, 3.494, 24.224], [6.74, 2.02, 22.832], [1.486, 2.344, 24.648], [6.93, 0.576, 18.881], [8.346, 7.158, 19.152], [3.78, 8.404, 19.621], [8.669, 3.479, 20.47], [8.49, 7.595, 24.65], [1.432, 0.762, 21.113], [4.988, 10.036, 24.593], [6.954, 9.901, 20.516], [10.24, 7.276, 22.832], [2.144, 5.935, 15.989], [10.039, 5.998, 18.96], [8.487, 10.036, 24.597], [3.004, 9.925, 20.566], [8.49, 0.908, 23.122], [3.239, 8.743, 24.221], [-0.183, 10.113, 20.559], [1.489, 7.597, 24.651], [5.08, 0.42, 20.837], [1.174, 3.612, 17.108], [6.741, 9.993, 22.637], [3.238, 7.27, 22.835], [4.955, 5.88, 20.881], [8.484, 0.796, 20.958], [3.368, 5.663, 18.652], [4.997, 1.806, 19.145], [10.238, 2.028, 22.83], [1.517, 1.989, 18.478], [8.415, 5.934, 21.021], [6.74, 7.27, 22.833], [8.486, 4.786, 24.594], [3.16, 4.429, 16.846], [4.867, 3.316, 20.633], [8.772, 8.784, 20.354], [4.989, 2.344, 24.647], [3.235, 4.743, 22.641], [-0.19, 4.826, 20.508], [9.523, 2.962, 17.737], [6.736, 4.744, 22.639], [3.238, 2.021, 22.833], [4.987, 4.785, 24.596], [3.238, 3.492, 24.224], [8.49, 2.344, 24.65], [1.486, 0.909, 23.119], [-0.173, 0.823, 18.919], [4.989, 7.595, 24.647], [6.739, 3.492, 24.222], [1.489, 4.787, 24.603], [5.52, 7.594, 12.297], [3.955, 7.334, 14.677], [9.72, 4.27, 15.748], [3.057, 0.609, 12.939], [3.632, 1.659, 16.519], [10.267, 3.686, 16.787], [1.088, 0.12, 14.236], [6.77, 5.797, 18.914], [4.97, 0.351, 11.036], [2.358, 1.16, 16.74], [6.41, 3.331, 14.941], [9.255, 6.7, 15.194], [9.653, 8.177, 13.271], [4.933, 7.594, 17.113], [6.68, 3.062, 18.918], [1.456, 7.564, 18.07], [6.727, 9.572, 16.649]]}, "run_times": ["melt and quench of 2 cells with the learned potential PET-MAD, 64 runs (161 atoms): 2,412 to 5,776 s each on 4 vCPUs (AMD EPYC, Intel Xeon).", "r²SCAN relaxation, 127 runs (161 atoms): 145 to 1,361 s each on 16 vCPUs (AMD EPYC, Intel Xeon).", "HSE06 single point, 4 runs (161 atoms): 415 to 1,049 s each on 16 vCPUs (AMD EPYC, Intel Xeon)."]}